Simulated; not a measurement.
{"series": "Capture at the (-1/-2) level of defects on a site of Ti in anatase TiO₂", "what_changes": "the atom that is put in", "about": "These values are gathered from the members' own records, and the series may have further members that aren't given here. A pair of members is compared in the methods that have both. The methods disagree on it if two put it in opposite orders, each by more than any stated margin, and it's otherwise too close to tell if one is within that margin. Signs are counted likewise. A percentage is null where the mean size is within the margin. Agreement between methods doesn't show that they're right.", "quantities": [{"quantity": "the level above the valence band, in eV", "methods_and_checks": ["DFT, in supercells of 120 to 224 sites, with the screened hybrid HSE06, r²SCAN with 1/ε∞ of exact exchange (DD-r²SCAN), the middle-range hybrid HISS and plain r²SCAN. Each has its own band edges and its own curves, along the line between the two charges' minima. A small v is a vacancy. HSE06's levels passed their lab check, missing 55 measured ones, mostly in Si, Ge and GaN, by 0.13 eV on average (10% of the gap), while HISS's and r²SCAN's failed it. HSE06's differences within a host missed by 0.14 eV, nearly their own mean size, its only three in oxides were about 0.4 eV too shallow, and no gate oxide or silicon nitride was checked."], "members": [{"member": "Mg_Ti", "note": "-1 is never the stable charge.", "HSE06": 0.96, "DD-r²SCAN": 1.15, "HISS": 1.57}, {"member": "Mn_Ti", "note": "Its own record has further notes. It's outside the gap in r²SCAN.", "HSE06": 3.12, "DD-r²SCAN": 3.26, "HISS": 3.55, "r²SCAN": 2.64}, {"member": "Fe_Ti", "note": "It's outside the gap in r²SCAN.", "HSE06": 3.63, "DD-r²SCAN": 3.92, "HISS": 4.02, "r²SCAN": 2.72}, {"member": "Co_Ti", "HSE06": 2.32, "DD-r²SCAN": 2.52, "HISS": 2.66, "r²SCAN": 1.85}, {"member": "Ni_Ti", "note": "Its own record has further notes.", "HSE06": 1.56, "DD-r²SCAN": 1.63, "HISS": 1.84, "r²SCAN": 1.29}, {"member": "Cu_Ti", "note": "Its own record has further notes.", "HSE06": 1.64, "DD-r²SCAN": 1.97, "HISS": 1.91, "r²SCAN": 1.44}, {"member": "Zn_Ti", "note": "-1 is never the stable charge.", "HSE06": 1.03, "DD-r²SCAN": 1.23, "HISS": 1.64, "r²SCAN": 0.3}]}, {"quantity": "the mean of the two charges' relaxation energies, in eV", "methods_and_checks": ["DFT, in supercells of 120 to 224 sites, with the screened hybrid HSE06, r²SCAN with 1/ε∞ of exact exchange (DD-r²SCAN), the middle-range hybrid HISS and plain r²SCAN. Each has its own band edges and its own curves, along the line between the two charges' minima. A small v is a vacancy. These missed their lab check: 20 in HSE06, mostly in GaN, were too large by 0.17 eV on average (53% of their mean), as an offset and not a factor, though changes within a host were good to 28%."], "members": [{"member": "Mg_Ti", "note": "-1 is never the stable charge. HSE06's, DD-r²SCAN's and r²SCAN's rest on an extended curve.", "HSE06": 1.42, "DD-r²SCAN": 1.45, "HISS": 1.7, "r²SCAN": 1.04}, {"member": "Mn_Ti", "note": "Its own record has further notes. HSE06's, DD-r²SCAN's and r²SCAN's rest on an extended curve.", "HSE06": 1.27, "DD-r²SCAN": 1.35, "HISS": 1.46, "r²SCAN": 0.86}, {"member": "Fe_Ti", "note": "HSE06's and DD-r²SCAN's rest on an extended curve.", "HSE06": 0.66, "DD-r²SCAN": 0.58, "HISS": 0.86, "r²SCAN": 0.29}, {"member": "Co_Ti", "HSE06": 0.87, "DD-r²SCAN": 0.86, "HISS": 1.0, "r²SCAN": 0.65}, {"member": "Ni_Ti", "note": "Its own record has further notes. DD-r²SCAN's rests on an extended curve.", "HSE06": 1.24, "DD-r²SCAN": 1.21, "HISS": 1.38, "r²SCAN": 0.98}, {"member": "Cu_Ti", "note": "Its own record has further notes.", "HSE06": 1.03, "DD-r²SCAN": 1.02, "HISS": 1.23, "r²SCAN": 0.86}, {"member": "Zn_Ti", "note": "-1 is never the stable charge. HSE06's, DD-r²SCAN's and r²SCAN's rest on an extended curve.", "HSE06": 1.43, "DD-r²SCAN": 1.45, "HISS": 1.69, "r²SCAN": 1.08}], "agreement": {"margin": 0.03, "all methods": {"on_each_member's_sign": {"agree": 7, "disagree": 0}, "on_each_pair's_order": {"agree": 18, "disagree": 1, "too_close_to_tell": 2}}, "DD-r²SCAN against HSE06": {"on_each_member's_sign": {"agree": 7, "disagree": 0}, "on_each_pair's_order": {"agree": 19, "disagree": 0, "too_close_to_tell": 2}, "mean_difference": 0.0, "mean_absolute_difference_as_percent_of_the_mean_size": 3.3, "mean_absolute_difference_in_changes_between_members_as_percent_of_their_mean_size": 17.3}, "HISS against HSE06": {"on_each_member's_sign": {"agree": 7, "disagree": 0}, "on_each_pair's_order": {"agree": 19, "disagree": 0, "too_close_to_tell": 2}, "mean_absolute_difference_as_percent_of_the_mean_size": 17.7, "mean_absolute_difference_in_changes_between_members_as_percent_of_their_mean_size": 19.2}, "r²SCAN against HSE06": {"on_each_member's_sign": {"agree": 7, "disagree": 0}, "on_each_pair's_order": {"agree": 18, "disagree": 0, "too_close_to_tell": 3}, "mean_difference": -0.309, "mean_absolute_difference_as_percent_of_the_mean_size": 27.3, "mean_absolute_difference_in_changes_between_members_as_percent_of_their_mean_size": 31.5}}}, {"quantity": "the classical barrier to capturing an electron, in eV, where the level is in the gap and the curves give one under 2.5", "methods_and_checks": ["DFT, in supercells of 120 to 224 sites, with the screened hybrid HSE06, r²SCAN with 1/ε∞ of exact exchange (DD-r²SCAN), the middle-range hybrid HISS and plain r²SCAN. Each has its own band edges and its own curves, along the line between the two charges' minima. A small v is a vacancy. These missed their lab check: half of 16 in HSE06 were 0.12 to 2.3 eV where the measured activation energy is under 0.09, so a high one doesn't show that the real capture is slow."], "members": [{"member": "Mg_Ti", "note": "-1 is never the stable charge."}, {"member": "Mn_Ti", "note": "Its own record has further notes. DD-r²SCAN's rests on an extended curve.", "DD-r²SCAN": 0.07, "HISS": 0.07}, {"member": "Fe_Ti", "note": "DD-r²SCAN's rests on an extended curve.", "HISS": 0.05}, {"member": "Co_Ti", "note": "DD-r²SCAN's and r²SCAN's rest on an extended curve.", "HSE06": 0.08, "r²SCAN": 0.0}, {"member": "Ni_Ti", "note": "Its own record has further notes.", "r²SCAN": 0.02}, {"member": "Cu_Ti", "note": "Its own record has further notes. HSE06's, DD-r²SCAN's, HISS's and r²SCAN's rest on an extended curve.", "r²SCAN": 0.01}, {"member": "Zn_Ti", "note": "-1 is never the stable charge."}]}, {"quantity": "the classical barrier to capturing a hole, in eV, where the level is in the gap and the curves give one under 2.5", "methods_and_checks": ["DFT, in supercells of 120 to 224 sites, with the screened hybrid HSE06, r²SCAN with 1/ε∞ of exact exchange (DD-r²SCAN), the middle-range hybrid HISS and plain r²SCAN. Each has its own band edges and its own curves, along the line between the two charges' minima. A small v is a vacancy. These missed their lab check: half of 16 in HSE06 were 0.12 to 2.3 eV where the measured activation energy is under 0.09, so a high one doesn't show that the real capture is slow."], "members": [{"member": "Mg_Ti", "note": "-1 is never the stable charge. HSE06's, DD-r²SCAN's, HISS's and r²SCAN's rest on an extended curve.", "HSE06": 0.02, "DD-r²SCAN": 0.01, "HISS": 0.0}, {"member": "Mn_Ti", "note": "Its own record has further notes. HSE06's and DD-r²SCAN's rest on an extended curve."}, {"member": "Fe_Ti", "note": "HSE06's is over 2.5."}, {"member": "Co_Ti", "note": "HSE06's, DD-r²SCAN's and r²SCAN's rest on an extended curve."}, {"member": "Ni_Ti", "note": "Its own record has further notes. HSE06's, DD-r²SCAN's, HISS's and r²SCAN's rest on an extended curve.", "HSE06": 0.02, "DD-r²SCAN": 0.03, "HISS": 0.05, "r²SCAN": 0.01}, {"member": "Cu_Ti", "note": "Its own record has further notes. DD-r²SCAN's and r²SCAN's rest on an extended curve.", "HSE06": 0.08, "r²SCAN": 0.07}, {"member": "Zn_Ti", "note": "-1 is never the stable charge. HSE06's, DD-r²SCAN's and r²SCAN's rest on an extended curve.", "HSE06": 0.02, "DD-r²SCAN": 0.0, "HISS": 0.0}]}]}